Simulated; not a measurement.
{"formula": "K2HfWO6", "space_group": "Fm-3m", "property": "spin–orbit splittings at the band edges", "method": {"name": "r²SCAN with spin–orbit coupling", "program": "dft", "known_error": "In our tests on 11 semiconductors with no atom heavier than tellurium, r²SCAN's split-off energies were typically 5% under the measured ones (in Carrier and Wei, arXiv:cond-mat/0403409), while its gaps are usually too narrow, and its spin splittings have had only one test against measurement (Sakano et al., arXiv:1205.3005)."}, "notes": ["The bands, and so the gap, were made self-consistent with spin–orbit coupling, with no atom moved.", "The crystal has an inversion, which with time reversal keeps every level twofold, so no band's spins are split.", "The remaining notes are on the crystal's structure and ground state.", "The gap in r²SCAN is typically 20 to 30% too narrow, by our tests.", "With spin–orbit coupling a gap in r²SCAN is usually too narrow, so it needn't be nearer the real one than the gap without."], "values": {"r²SCAN_gap_without_the_coupling_eV": 2.48, "r²SCAN_gap_with_the_coupling_eV": 2.33, "valence_top_at": "Γ", "conduction_bottom_at": "Γ", "valence_split_off_energy_eV": 0.018, "valence_spin_splitting_meV": 0, "valence_spin_splitting_coefficient_α_eV_Å": 0, "conduction_split_off_energy_eV": 0.45, "conduction_spin_splitting_meV": 0, "conduction_spin_splitting_coefficient_α_eV_Å": 0}, "structure": {"cell": {"a": 8.026}, "sites": [["K", "8c", 0.25, 0.25, 0.25], ["Hf", "4a", 0, 0, 0], ["W", "4b", 0.5, 0.5, 0.5], ["O", "24e", 0.2601, 0, 0]], "relaxed_in": "r²SCAN", "starting_structure": "a calculated one from the Alexandria database"}, "ground_state": {"method": "r²SCAN", "program": "dft", "energy_above_hull_meV_per_atom": 12, "magnetic_order": "none"}, "notes_on_the_results": {"notes": ["Without the coupling, the valence edge at Γ is a threefold level. With it, the edge there is fourfold, counting spins, and a twofold level lies 18 meV lower, which is the split-off energy.", "Without the coupling, the conduction edge at Γ is a threefold level. With it, the edge there is fourfold, counting spins, and a twofold level lies 454 meV higher, which is the split-off energy."]}, "run_times": {"this_property": ["r²SCAN+SOC single point with band energies (10 atoms, 4×4×4 k-mesh, with a search for the band edges over many further k-points): 10 s on 16 vCPUs (Intel Xeon)."]}}